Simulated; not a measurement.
{"formula": "NaWO2(PO4)", "space_group": "P2_1/c", "property": "effective masses", "method": {"name": "r²SCAN without spin–orbit coupling or phonons, as the bare bands' conductivity masses, averaged over each edge's carriers at 300 K", "program": "The DFT code and BoltzTraP2 26.3.1"}, "notes": ["A carrier's mass is the harmonic mean over directions.", "The distance to the next band is the least at one k-point, among the states within 0.1 eV of the edge.", "A density-of-states mass gives the effective density of states at 300 K, and can lie under the conductivity mass where a band isn't parabolic.", "Spin–orbit coupling on its heavy atoms can change the masses markedly.", "Coordinates of k are in the reciprocal axes of the conventional cell.", "The remaining notes are on the crystal's structure and ground state.", "In a wide-gap oxide of Ti, V, Nb, Ta, Mo or W, the gap in r²SCAN is typically 0 to 15% below the measured edge of absorption, by our tests."], "caution": "Some of these results are doubtful; see the notes after them.", "structure": {"cell": {"a": 6.352, "b": 11.953, "c": 13.501, "beta": 116.64}, "sites": [["Na", "4e", 0.0759, 0.2075, 0.1197], ["Na", "4e", 0.3858, 0.6808, 0.8512], ["W", "4e", 0.142, 0.1027, 0.8869], ["W", "4e", 0.384, 0.605, 0.1314], ["P", "4e", 0.1849, 0.1133, 0.4359], ["P", "4e", 0.3656, 0.5415, 0.6227], ["O", "4e", 0.0208, 0.1672, 0.757], ["O", "4e", 0.0746, 0.5772, 0.1267], ["O", "4e", 0.0974, 0.5381, 0.3577], ["O", "4e", 0.147, 0.6174, 0.5904], ["O", "4e", 0.2078, 0.2369, 0.4687], ["O", "4e", 0.2768, 0.6784, 0.0073], ["O", "4e", 0.295, 0.0699, 0.0619], ["O", "4e", 0.294, 0.0891, 0.3565], ["O", "4e", 0.3172, 0.0487, 0.543], ["O", "4e", 0.4698, 0.1073, 0.9132], ["O", "4e", 0.4709, 0.7074, 0.2332], ["O", "4e", 0.4866, 0.5245, 0.7476]], "relaxed_in": "r²SCAN", "starting_structure": "a calculated one from the Materials Project"}, "values": {"electron_mass_mₑ": 8.2, "electron_masses_by_direction_mₑ": {"at 2° from a": 4.0, "along b": 13, "at 2° from the normal to the ab plane": 24}, "electron_density_of_states_mass_mₑ": 11, "effective_density_of_conduction_states_at_300_K_per_cm3": 8.6e+20, "conduction_bottom_at": "zone-boundary point k = (0.5, 0, 0)", "distance_to_the_next_conduction_band_eV": 0.0, "hole_mass_mₑ": 12, "hole_masses_by_direction_mₑ": {"at 6° from a": 7.8, "along b": 12, "at 6° from the normal to the ab plane": 39}, "hole_density_of_states_mass_mₑ": 8.9, "effective_density_of_valence_states_at_300_K_per_cm3": 6.7e+20, "valence_top_at": "Γ", "distance_to_the_next_valence_band_eV": 0.0}, "ground_state": {"method": "r²SCAN", "program": "dft", "energy_above_hull_meV_per_atom": 0, "magnetic_order": "none"}, "notes_on_the_results": {"on_the_method": {"known_error": "We have no test on bands as narrow as its electrons' and holes', whose masses depend strongly on the functional, and whose real carriers often hop as small polarons."}}, "run_times": {"this_property": ["r²SCAN single point with band energies, 6 runs (72 atoms, 12 k-points): from 11 s (bands at 1 k-point) to 4.2 min (bands at 320 k-points) on 16 vCPUs, summing to 12 min.", "BoltzTraP2, band interpolation and Boltzmann transport (72 atoms, 24 bands, 338 irreducible k-points): 6 s on 4 vCPUs (Intel Xeon).", "Together these used 3.3 vCPU-hours."]}}